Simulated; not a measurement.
{"formula": "Tl3Tb2BiSe6", "space_group": "C2/m", "property": "refractive index and optical absorption", "method": {"name": "r²SCAN+rVV10 by independent particles, moved to HSE06's gap, without excitons, local fields, phonons or spin–orbit coupling", "program": "Our DFT code (and our DFT code for the ground state's spin–orbit coupling)", "known_error": "In our test on PbTe, whose gap spin–orbit coupling nearly closes, this method falsely made it a solar cell of 28% efficiency."}, "notes": ["Coordinates of k are in the reciprocal axes of the conventional cell.", "The remaining notes are on the crystal's structure and ground state.", "Tb is calculated as trivalent, with its 4f electrons held in the core, so their moment and levels are left out. Its PAW file is pslibrary's, regenerated with an added f projector that was set by agreement with VASP.", "Without spin–orbit coupling, the gap in r²SCAN+rVV10 of a compound of Pb, Bi or Po can be far wider than the real one, as it is in PbTe and Bi₂Te₃.", "With spin–orbit coupling a gap in r²SCAN+rVV10 is usually too narrow, so it needn't be nearer the real one than the gap without."], "caution": "Some of these results are doubtful; see the notes after them.", "structure": {"cell": {"a": 7.245, "b": 12.554, "c": 8.017, "beta": 107.52}, "sites": [["Tl", "2a", 0, 0, 0], ["Tl", "4g", 0, 0.334, 0], ["Tb", "4h", 0, 0.1668, 0.5], ["Bi", "2d", 0, 0.5, 0.5], ["Se", "4i", 0.2297, 0, 0.7098], ["Se", "8j", 0.2401, 0.3299, 0.71]], "relaxed_in": "r²SCAN+rVV10", "starting_structure": "a calculated one from the Alexandria database"}, "values": {"refractive_index_at_long_wavelengths": 3.06, "electronic_permittivity": 9.4, "refractive_index_at_589_nm": 3.65, "refractive_index_at_589_nm_by_polarisation": {"along b": 3.58, "nearly perpendicular to the bc plane": 3.63, "at 5° from c": 3.76}, "birefringence_at_long_wavelengths": 0.08, "birefringence_at_589_nm": 0.181, "abbe_number": null, "onset_of_direct_absorption_at_1_per_μm_eV": 2.16, "onset_above_band_gap_eV": 1.02, "onset_of_direct_absorption_at_10_per_μm_eV": 2.56, "direct_absorption_at_589_nm_per_μm": 0.59, "efficiency_of_an_ideal_solar_cell_0.5_μm_thick_by_direct_absorption_percent": 8.9}, "ground_state": {"method": "r²SCAN+rVV10", "program": "Our DFT code, and our DFT code for spin–orbit coupling", "energy_above_hull_meV_per_atom": 2, "magnetic_order_without_4f_moments": "none"}, "notes_on_the_results": {"notes": ["Spin–orbit coupling takes much of r²SCAN+rVV10's gap, so this spectrum, which lacks it, may be far from the real one.", "Every transition is moved up by 0.27 eV, which makes the least direct gap 2.02 eV, as in HSE06. The band gap in HSE06 is 1.14 eV, and without phonons nothing is absorbed between the two.", "The transition across r²SCAN+rVV10's least direct gap, at the zone-boundary point k = (0, 0, 0.5), is forbidden or nearly so: its Kane energy 2|p|²/m is under 0.01 eV. The first transition at that point whose mean Kane energy is 1 eV or more lies 0.68 eV higher.", "Some polarisation reaches 1 per μm at 2.08 eV, and at 2.22 eV all of them do, a spread of 0.14 eV. The first polarisation lies nearly perpendicular to the ab plane and the last at 3° from a, 79° apart.", "Up to 9 eV, the mean ε₂, smoothed by 0.1 eV, has a peak of 17 at 3.9 eV.", "Light of 589 nm lies above the direct gap, so the index there is the real part of a complex one, which we haven't tested and which can change fast with the wavelength. The mean index rises by 0.6013 from 656 to 486 nm, for an Abbe number of 4.4, which doesn't count, since the crystal absorbs at or near those wavelengths.", "The mean indices, the absorption, its onsets and the efficiency are from n and k averaged over the three principal polarisations, whose permittivities are the eigenvalues of the complex tensor. The electronic permittivity is the mean of those eigenvalues in the static limit, and so needn't be the mean index squared. At 589 nm the three polarisations have indices of 3.58, 3.63 and 3.75, and coefficients 4πk/λ of 0.15, 0.46 and 1.2 per μm. The onsets that are given for single polarisations are for linear ones, which needn't be these. Where the polarisations differ much, a real film or powder can be far from their mean, depending on its grains' size and orientation.", "Sunlight (AM1.5G) offers 43.1 mA/cm² above the band gap of 1.14 eV, of which a film 500 nm thick on a mirror, with no reflection at its front, absorbs 11.9 by direct transitions. With only the radiative loss of a perfect absorber with that gap, a film's efficiency would be 8.9%. With so indirect a gap a real film also absorbs with a phonon's help, as silicon does, and could be far more efficient.", "With Tl and Bi, spin–orbit coupling could lower the edge by anything from almost nothing to about 1.2 eV, and no value from this spectrum is corrected for that. If p, d or f levels of Tl and Bi form a band edge, spin–orbit coupling mixes them, which can brighten a weak or forbidden transition, though not one that parity forbids, and can shrink the spread between polarisations. The 4f electrons of Tb are held in the core, so every transition from or to them is missing, and the real crystal can absorb light below these onsets.", "Spin–orbit coupling, which is left out, may take much of so narrow a gap or invert it, which would make this spectrum's edge false.", "The onsets share the error of HSE06's gap. We have no test on a narrow gap among heavy atoms with 4f electrons in the core, and in our tests on 56 compounds of Tl, Pb or Bi, HSE06 without spin–orbit coupling missed the measured gap by 0.5 eV on average, and was usually too wide.", "The remaining notes are on the crystal's structure and ground state.", "The earlier builds can't add it with PAW files that hold 4f electrons in the core. The two runs' gaps are 0.48 eV with the coupling and 0.90 eV without it, and the gap that is given adds that change to the ground state's own."]}, "run_times": {"this_property": ["Our DFT code, HSE06 single point with band energies (12 atoms, 45 k-points, bands at 4 k-points): 3.0 min on 16 vCPUs (AMD EPYC).", "Our DFT code, r²SCAN+rVV10 single point with independent-particle optics (12 atoms, 48 k-points, 158 bands, k·p interpolation between the k-points): 3.4 min on 4 vCPUs (Intel Xeon).", "Our DFT code, r²SCAN+rVV10 single point with independent-particle optics (12 atoms, 48 k-points, 1 k-point for the optics, 33 empty bands): 59 s on 4 vCPUs (Intel Xeon).", "Together these used 66 vCPU-minutes."]}}